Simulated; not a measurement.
{"formula": "Zn2GaF8", "space_group": "P-1", "property": "magnetic ground state among collinear orders", "method": {"name": "r²SCAN+rVV10", "program": "dft", "known_error": "On oxides and halides that come out as metals without a U in our tests, it told rightly whether a magnet has a net moment or is an antiferromagnet in 25 of 44, and gave moments to 32 of 38 that have no magnetic order. Its competing phases and elements may have used any of our builds. Put on one zero, their energies agreed within 0.13 meV per atom in nine of ten, but about one magnetic run in fifty ended in another state."}, "notes": ["The moments are spins alone, and a site's is that within a sphere whose radius is about 0.4 of its atom's shortest bond.", "A label such as F1 counts that element's sites, in the structure's order.", "Without a U, r²SCAN+rVV10 can turn an insulating oxide or halide with moments into a metal.", "r²SCAN+rVV10 can give a metal moments that are too large, or that the real one lacks, and can choose the wrong order."], "caution": "Some of these results are doubtful; see the notes after them.", "structure": {"cell": {"a": 2.99, "b": 4.735, "c": 9.574, "alpha": 99.72, "beta": 90.89, "gamma": 106.35}, "sites": [["Zn", "2i", 0.2761, 0.5217, 0.3532], ["Ga", "1a", 0, 0, 0], ["F", "2i", 0.1162, 0.2489, 0.1769], ["F", "2i", 0.101, 0.2395, 0.6825], ["F", "2i", 0.3578, 0.7062, 0.5679], ["F", "2i", 0.405, 0.7826, 0.0579]], "relaxed_in": "r²SCAN+rVV10", "starting_structure": "a calculated one from the Alexandria database"}, "values": {"magnetic_order": "ferromagnetic", "kind_of_order_is_decided_in_this_method": false, "net_moment_μB_per_formula_unit": 1.0, "magnetisation_T": 0.091, "site_moments_μB": {"Zn": 0.17, "F1": 0.04, "F2": 0.16, "F3": 0.13}, "spin_polarisation_at_fermi_level_percent": -100, "whole_band_gap_of_the_insulating_spin_eV": 6.21, "list_of_orders": [{"order": "parallel spins", "energy_meV_per_magnetic_atom": 0}, {"order": "spins opposed in none of the F2–Zn pairs at 1.96 Å, none at 3.41 Å and 1/3 of the F2–F2 pairs at 6.27 Å", "energy_meV_per_magnetic_atom": 1.7}, {"order": "spins opposed in none of the F2–Zn pairs at 1.96 Å, all at 3.41 Å and all of the F2–F2 pairs at 6.27 Å", "energy_meV_per_magnetic_atom": 1.8}]}, "ground_state": {"method": "r²SCAN+rVV10", "program": "dft", "energy_above_hull_meV_per_atom": 113}, "notes_on_the_results": {"notes": ["By their coarse meshes of k-points, the list's energies can be several meV off.", "The polarisation is averaged over about 0.1 eV, and is negative since it favours the minority spin.", "The crystal's relaxation moved far from the starting structure.", "The magnetic order is undecided, since the lowest states are too close to rank with confidence. One of them has opposed spins and no net moment, and the values are for another.", "This is the lowest state found from 23 collinear starts. The list's distances and energies, per Zn, are from rougher runs with fewer k-points, on the structure relaxed from parallel spins. With the two compared states relaxed and with the full k-points, the best other state lies 1.7 meV per Zn higher. The list leaves out further states, from +3.1 up.", "The ground state's Fermi level lies about 0.3 eV below a gap of about 5.5 eV, with 1 hole between them for every 11 atoms. It is a half-metal, with its gap in the majority spin."]}}